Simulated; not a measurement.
{"formula": "Ca4Mg4Ru3H22", "space_group": "P-43m", "property": "band gap", "method": {"name": "HSE06, without phonons or spin–orbit coupling, but for the values that name the coupling", "program": "dft", "known_error": "In our tests on 13 compounds of Ru, Rh or Os without moments, to which it gave under 2.3 eV, HSE06's gap was always wider than the measured one, by 0.35 eV on average."}, "notes": ["If this gap lies between the filled and the empty d levels of Ru, excitations within that shell can absorb light far below it."], "structure": {"cell": {"a": 6.809}, "sites": [["Ca", "4e", 0.2042, 0.2042, 0.2042], ["Mg", "4e", 0.7119, 0.7119, 0.7119], ["Ru", "3c", 0, 0.5, 0.5], ["H", "4e", 0.8705, 0.8705, 0.8705], ["H", "6g", 0.2468, 0.5, 0.5], ["H", "12h", 0.2523, 0.5, 0]], "relaxed_in": "r²SCAN", "starting_structure": "a guess, made by putting other elements into another crystal's structure, and relaxing or resizing it with learned potentials"}, "values": {"band_gap_eV": 3.89, "gap_type": "direct", "valence_top_at": "Γ", "conduction_bottom_at": "Γ", "least_direct_gap_eV": 3.89, "band_gap_with_spin_orbit_eV": 3.85}, "ground_state": {"method": "r²SCAN", "program": "dft", "energy_above_hull_meV_per_atom": 0, "band_gap_eV": 2.84, "magnetic_order": "none"}, "notes_on_the_results": {"notes": ["The valence bands are as high at M, to within 0.01 eV.", "The gap with spin–orbit coupling is HSE06's, less the 0.04 eV that the coupling takes from the gap in r²SCAN on this structure."]}, "run_times": {"this_property": ["HSE06 single point (33 atoms, 32 k-points): 34 s on 16 vCPUs (Intel Xeon).", "r²SCAN+SOC single point with band energies (33 atoms, 32 k-points, with a search for the band edges over many further k-points): 60 s on 16 vCPUs (Intel Xeon).", "Together these used 25 vCPU-minutes.", "Of these, the runs added for a study of the band edges with spin–orbit coupling (methods run: r²SCAN+SOC) used 16 vCPU-minutes.", "A calculation may also rest on runs that weren't added for it."]}}